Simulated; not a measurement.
{"formula": "AuSn4", "space_group": "Ccce", "property": "dilute substitutional solute", "of": {"solute": "Ag"}, "method": {"name": "r²SCAN supercell, relaxed in a fixed cell and corrected for its strain", "program": "dft", "known_error": "In pure non-magnetic metals, plain r²SCAN missed 22 measured heats of solution by 0.13 eV on average and up to 0.5, 32 changes of volume by 0.6 Å³ and up to 3.8, with transition metals' the worst, and 18 bindings with a vacancy by 0.07 eV and up to 0.2, and all three heats at saturation were 0.3 to 0.7 eV too high; no compound was checked."}, "notes": ["One atom of Ag took the place of one of Sn or Au in a supercell of 60 atoms that repeats every 11.9 Å, and the atoms were relaxed in the fixed cell. Each of two unlike sites was calculated.", "The values leave out spin–orbit coupling.", "The remaining notes are on the crystal's structure and ground state.", "r²SCAN puts grey tin, the reference for Sn, about 0.1 eV per atom too far below white tin, the metal (against the real difference in Mehl et al., arXiv:2010.07168). So a metal's formation energy can be about 0.1 eV too high for each Sn atom, as our fit to measured intermetallics also finds, with a wide scatter. That changes its energy above the hull only where elemental Sn is a competing phase."], "values": {"replaces": "Sn", "heat_of_solution_from_its_element_eV": 0.07, "chemical_potential_of_the_replaced_atom_for_that_heat_from_its_element_eV": 0.0, "heat_of_solution_at_saturation_eV": 0.07, "change_of_volume_Å3_per_solute_atom": -8.4}, "structure": {"origin_choice": 2, "cell": {"a": 6.577, "b": 11.853, "c": 6.538}, "sites": [["Au", "4a", 0, 0.25, 0.25], ["Sn", "16i", 0.1647, 0.1194, 0.5852]], "relaxed_in": "r²SCAN", "starting_structure": "a measured one from the Crystallography Open Database"}, "ground_state": {"method": "r²SCAN", "program": "dft", "energy_above_hull_meV_per_atom": 85, "magnetic_order": "none"}, "notes_on_the_results": {"notes": ["Its heat of solution on Sn is 0.07 eV, counted from fcc Ag (space group Fm-3m). By these energies the host lies above a mixture of other phases, and so can't grow in equilibrium. The conditions that those would set stand in for its growth, with a chemical potential, counted from the element at 0 K, of 0.00 eV for Sn. The heat would be 0.31 eV on Au. None of the compounds of Ag that were calculated would form first in that growth, so the heat at saturation is the same. The higher the heat at saturation, the less dissolves. The host lies 85 meV per atom above its competing phases of other formulas, and is taken as level with them for the chemical potentials, which is a convention: setting them by the host and some of those phases could move a heat by many times that much.", "With the Ag on Sn, relaxing moves the nearest atoms: 2 Au by 0.12 Å outwards on average; 6 Sn by 0.13 Å inwards on average. The Ag ends 0.05 Å off the site, and as nearest neighbours has 7 Sn at 2.91 to 3.37 Å and 2 Au at 2.99 Å. By the cell's stress and the host's bulk modulus, each atom of Ag would shrink the crystal by 8.4 Å³, or 33% of a mean atom's volume. The Ag has next to no moment.", "On Au the Ag would change the volume by +1.4 Å³, and has 8 Sn at 2.91 Å.", "No site between the atoms was calculated. Each cell was relaxed again after the Ag had been pushed 0.3 Å off its place, so that no symmetry could hold it. That gained no more than 0.02 eV. A lower form may still have been missed. Zero-point motion and the entropy of vibrations are left out.", "The remaining notes are on the crystal's structure and ground state.", "The crystal's relaxation began in space group Aea2 with 10 atoms in the primitive cell, and ended within 0.03 Å of the higher symmetry of space group Ccce."]}, "run_times": {"this_property": ["Choice of a supercell: 2 s on 16 vCPUs (Intel Xeon).", "r²SCAN single point, 7 runs: from 13 s (10 atoms, 750 k-points) to 6.8 min (60 atoms, 5×5×5 k-mesh) on 16 vCPUs (AMD EPYC), summing to 15 min.", "r²SCAN relaxation in a fixed cell, 6 runs (60 atoms, 16 k-points): from 56 s (3 steps) to 2.3 min (5 steps) on 16 vCPUs (AMD EPYC), summing to 10 min.", "Together these used 6.7 vCPU-hours.", "Its runs, timed or not, include those on the perfect crystal, but not any shared ones behind its elements' energies and its competing phases."]}}